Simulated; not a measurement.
{"formula": "GdI3", "space_group": "C2/m", "property": "effective masses", "method": {"name": "r²SCAN+rVV10 without spin–orbit coupling or phonons, as the bare bands' conductivity masses, averaged over each edge's carriers at 300 K", "program": "The DFT code and BoltzTraP2 26.3.1"}, "notes": ["The layers lie in the ab plane.", "A carrier's mass is the harmonic mean over directions.", "The distance to the next band is the least at one k-point, among the states within 0.1 eV of the edge.", "Spin–orbit coupling on its heavy atoms can change the masses markedly.", "The moments are held in their order, which a real crystal may have lost at 300 K. Another order, even of nearly the same energy, can halve or double a heavy mass.", "Values are capped at 50 mₑ. A heavier mass is only rough, and the interpolation's noise can make it far too light.", "Coordinates of k are in the reciprocal axes of the conventional cell.", "The remaining notes are on the crystal's structure and ground state.", "The gap of a halide in r²SCAN+rVV10 is typically 25 to 35% too narrow, by our tests.", "With spin–orbit coupling a gap in r²SCAN+rVV10 is usually too narrow, so it needn't be nearer the real one than the gap without.", "r²SCAN+rVV10 can choose the wrong magnetic order, or give one to a crystal that really has none."], "caution": "Some of these results are doubtful; see the notes after them.", "structure": {"cell": {"a": 7.569, "b": 13.096, "c": 7.444, "beta": 109.8}, "sites": [["Gd", "4g", 0, 0.1665, 0], ["I", "4i", 0.2407, 0, 0.2548], ["I", "8j", 0.2463, 0.1704, 0.7495]], "relaxed_in": "r²SCAN+rVV10", "starting_structure": "a calculated one from the Alexandria database"}, "values": {"electron_mass_mₑ": "over 50", "electron_masses_by_direction_mₑ": {"at 2° from the normal to the ab plane": "over 50", "across that direction": "over 50"}, "electron_mass_within_layers_mₑ": "over 50", "electron_density_of_states_mass_mₑ": 42, "effective_density_of_conduction_states_at_300_K_per_cm3": 6.9e+21, "conduction_bottom_at": "zone-boundary point k = (0, 1, 0.5)", "distance_to_the_next_conduction_band_of_its_spin_eV": 0.01, "hole_mass_mₑ": 1.4, "hole_masses_by_direction_mₑ": {"at 13° from the normal to the ab plane": 0.67, "at 13° from a": 2.1, "along b": 4.6}, "hole_mass_within_layers_mₑ": 2.7, "hole_density_of_states_mass_mₑ": 2.6, "effective_density_of_valence_states_at_300_K_per_cm3": 1.1e+20, "valence_top_at": "zone-boundary point k = (0, 1, 0)", "distance_to_the_next_valence_band_of_its_spin_eV": 0.03}, "ground_state": {"method": "r²SCAN+rVV10", "program": "dft", "energy_above_hull_meV_per_atom": 0, "magnetic_order": "antiferromagnetic"}, "notes_on_the_results": {"notes": ["Electrons, whose edge lies at the zone-boundary point k = (0, 1, 0.5): 710 mₑ at 2° from the normal to the ab plane and 260 across that direction, with a harmonic mean of 330. Within the layers the harmonic mean is 260. Their density-of-states mass, with all bands and valleys, is 42.4 mₑ. At the edge's own wavevector, the next band of its spin lies 0.04 eV higher. Among the states within 0.1 eV of the edge, that vertical distance falls to about 0.01 eV.", "HSE06 puts the conduction bottom at zone-boundary point k = (0, 1, 0), so the electrons' masses may differ from these.", "HSE06 puts the valence top at Γ, so the holes' masses may differ from these.", "The conduction bottom is probably gadolinium's empty 4f level, as it chiefly was in 161 of the 162 similar crystals with such heavy electrons whose edges we analysed. The electrons' masses then depend strongly on where that level falls, and in one repeat a second code's was nearly three times as heavy."], "on_the_method": {"known_error": "We have no test on magnets or on bands as narrow as its electrons', whose masses depend strongly on the functional, and whose real carriers often hop as small polarons."}}, "run_times": {"this_property": ["r²SCAN+rVV10 single point with band energies, 6 runs (8 atoms, 5×5×5 k-mesh, spin-polarised): from 26 s (bands at 258 k-points) to 66 s (bands at 294 k-points) on 16 vCPUs, summing to 4.5 min.", "BoltzTraP2, band interpolation and Boltzmann transport (8 atoms, 26 bands, 602 irreducible k-points): 43 s on 4 vCPUs (Intel Xeon).", "Together these used 75 vCPU-minutes."]}}